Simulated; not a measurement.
{"formula": "UAs", "space_group": "R-3m", "property": "optical response and colour of a metal", "method": {"name": "r²SCAN", "program": "dft", "known_error": "In our tests on 21 metals, its reflectance near 633 nm missed the measured one by 4 percentage points in the median, but by 19 to 28 in copper, TiN and AuAl₂, and in an earlier test by 38 in VN."}, "notes": ["The spectrum is that of independent particles, without local fields or spin–orbit coupling. The free electrons' damping isn't calculated, but taken as 0.1 eV. The transitions between bands are smeared by 0.1 eV, and their lifetimes, which would smooth peaks and dips, are left out.", "A reflectance is a flat surface's at normal incidence, and the colour is that of its mirror reflection in daylight. They and ε are means over polarisations. The film is free-standing and has that mean ε, and the sunlight is AM1.5G. The sphere is far smaller than the wavelength, and a value for a range is a mean over photon energy.", "These are the figures of the magnetic order that is given, and can change much with that order. The plasma energy and colour can be far off if the moments are false. Correlation, which makes the electrons of a narrow f band heavier, is left out, so the real plasma energies are probably lower. r²SCAN misplaces the f levels of uranium, so the transitions from or to them are unreliable.", "The lowest plasmon is taken as the first energy at which ε₁ rises through zero with an ε₂ under 2, or under 5 if that zero is sharp. The strongest peak of energy loss can lie far higher. Over 8 eV ε₁ often grazes zero, so the plasmon can be many eV wide, and another zero could have counted. Its energy hasn't been tested against measurement.", "The remaining notes are on the crystal's structure and ground state.", "A partly filled 5f shell has several states in r²SCAN, and a calculation can end in one that is up to 0.1 eV per atom above the lowest, with another gap and another ranking of the magnetic orders. In our tests, r²SCAN's volumes for metals with moments on uranium ran from 4% too small to 7% too large. An order of the 5f electrons can distort a crystal far more here than it really does: in our tests it strained a cubic one by 3.5%.", "DFT can miss strong correlation in the 5f bands of uranium, so the real states at the Fermi level may be quite different.", "r²SCAN can give a metal moments that are too large, or that the real one lacks, and can choose the wrong order."], "caution": "The crystal's structure or ground state is in some doubt; see the notes after the results.", "structure": {"cell": {"a": 4.079, "c": 10.694}, "sites": [["U", "3a", 0, 0, 0], ["As", "3b", 0, 0, 0.5]], "relaxed_in": "r²SCAN", "starting_structure": "a measured one from the Crystallography Open Database"}, "values": {"unscreened_plasma_energy_of_free_electrons_eV": 2.7, "least_unscreened_plasma_energy_over_polarisations_eV": 2.53, "polarisation_of_plasmon_and_onset": "none, as they are those of the mean ε", "lowest_plasmon_eV": 12.3, "interband_onset_eV": null, "reflectance_percent": {"450 nm": 35, "550 nm": 33, "633 nm": 34, "650 nm": 34}, "permittivity_at_633_nm": {"ε1": 6.4, "ε2": 8.8}, "interband_ε2": {"0.5 eV": 24, "0.75 eV": 18, "1 eV": 15, "1.25 eV": 11, "1.5 eV": 9.0, "2 eV": 8.5, "3 eV": 9.3, "5 eV": 9.2}, "colour_CIELAB": {"L*": 64, "a*": 2, "b*": -2, "C*": 2}, "sunlight_absorbed_by_an_opaque_piece_percent": 61, "daylight_through_a_10_nm_film_percent": 45, "width_of_hyperbolic_range_eV": 0.0, "absorption_of_a_small_sphere_in_water_um2_per_um3": {"400 to 700 nm": 12, "700 to 1350 nm": 8.5}, "mean_interband_ε2_from_800_to_2500_nm": 15}, "ground_state": {"method": "r²SCAN", "program": "dft", "energy_above_hull_meV_per_atom": 0, "magnetic_order": "ferromagnetic", "kind_of_order_is_decided_in_this_method": false}, "notes_on_the_results": {"notes": ["The free electrons' plasma energy is 2.70 eV (2.8 across c and 2.5 along c). The mean ε₁ first rises through zero at 0.82 eV, but with an ε₂ of 19 that is too damped to count as a plasmon. The lowest zero that is sharp, or has little loss, is the plasmon at 12.30 eV.", "Up to 8 eV, the mean ε₂ of the transitions between bands has local peaks of 10 at 3.6 eV and 10 at 6.4 eV. It is already over 1 at 0.3 eV, the lowest energy that is looked at, so no onset is given. A clear window, in which it stays under 1 just above the plasmon, is looked for only where the plasmon lies under 5 eV.", "At 633 nm, depending on the polarisation, it reflects 37% across c and 29% along c, a contrast of 8 points.", "The absorption of a small sphere of it in water has no strong, clear peak between 0.5 and 5 eV, but rises to 39 μm² per μm³ by 5 eV. The sphere's plasmon needs ε₁ near −3.5 and a small ε₂.", "From 0.76 eV to 0.93 eV, ε₁ is negative for one polarisation and positive for another. But to count as hyperbolic it has to be larger in size than ε₂ in both, and no such range is 0.05 eV wide. Within that stretch it comes nearest at 0.87 eV, where ε is 0.79 + 19i across c and −0.65 + 16i along c.", "The remaining notes are on the crystal's structure and ground state.", "Its volume ends 7% larger than in the measured structure from which it began, which is beyond the usual error.", "The crystal's relaxation began in space group Fm-3m with 2 atoms in the primitive cell, and didn't keep that symmetry.", "Learned potentials relaxed some other structures of this formula and put them higher, and DFT didn't calculate them, so one may still be lower.", "The ground state's moments on uranium are the spins alone, without the orbital moments that spin–orbit coupling brings. The real moments on uranium, and their order, may be quite different, and in many such metals they vanish.", "The magnetic order is undecided, since the lowest states are too close to rank with confidence.", "Spin–orbit coupling takes the ground state's density of states at the Fermi level from 0.57 to 0.77 per eV per atom. So large a change may come from a sharp peak, and is then unreliable."]}, "run_times": {"this_property": ["r²SCAN single point with independent-particle optics (2 atoms, 16×16×16 k-mesh, 27 empty bands, spin-polarised): 34 min on 4 vCPUs (AMD EPYC)."]}}